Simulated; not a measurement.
{"series": "A molecule breaks one of a surface atom's bonds (the etchant: HCl; the proton's relay: none; the atom's end groups: F₃; the atom's bonds to the solid: 1; the earlier steps: 1 × HF; the kind of bond: one to the solid)", "what_changes": "the surface and its site", "about": "These values are gathered from the members' own records, and the series may have further members that aren't given here. A pair of members is compared in the methods that have both. The methods disagree on it if two put it in opposite orders, each by more than any stated margin, and it's otherwise too close to tell if one is within that margin. Signs are counted likewise. A percentage is null where the mean size is within the margin. Agreement between methods doesn't show that they're right.", "quantities": [{"quantity": "the barrier from the lowest earlier minimum on the surface to the saddle, in eV", "methods_and_checks": ["Plane-wave PAW DFT on slabs in the DFT code, with no zero-point terms. A learned potential proposed the structures, r²SCAN+rVV10 converged them, and any other method is a single point on those. Where 17 saddles from the same search were set against experiments, mostly for small molecules on silicon and metals, r²SCAN+rVV10's energy from the gas was off by 0.38 eV on average (70% of their mean size), and too low in 16. Against seven measured activation energies of eliminations from silanes, halodisilanes and germanes in the gas, r²SCAN+rVV10 with zero-point terms was off by 0.18 eV on average (8%), and missed our mark on the changes between like reactions (0.28 eV off, or about 100% of their mean size). On those molecules ωB97M-V (7%) and CCSD(T) (5%) met our marks. The highest step of one atom's removal didn't predict the measured activation energies of eight whole etches of Si and SiO₂, and missed our mark. Three of those, all by halogens or their atoms, had a stage for which no path to a stable product was found, and the other five were off by 0.8 eV on average (about 80%). RPBE has no dispersion term, so can put a state that dispersion binds, as it does a large adsorbed molecule, far too high. The methods' agreement is therefore also counted without it. A value “on a cluster” is a hybrid's on the slab, corrected to the named method on a cluster that is cut from it, and so isn't independent of that hybrid's."], "members": [{"member": "amorphous SiO₂ with 4.1 OH per nm²; site 2; (*O)SiF₃; bond to *O (a back bond)", "note": "Its own record lists a doubt.", "r²SCAN+rVV10": 1.48, "CCSD(T) on a cluster": 1.66, "HSE06-D3(BJ)": 1.55, "rev-vdW-DF2": 1.45, "RPBE": 1.56, "ωB97M-V": 1.54}, {"member": "α-quartz SiO₂(0001) with 9.7 geminal silanols per nm²; site 1; (*O)SiF₃; bond to *O (a back bond)", "r²SCAN+rVV10": 1.83, "CCSD(T) on a cluster": 2.0, "HSE06-D3(BJ)": 1.88, "rev-vdW-DF2": 1.82, "RPBE": 2.02, "ωB97M-V": 1.86}], "agreement": {"margin": 0.03, "all methods but CCSD(T) on a cluster and RPBE": {"on_each_member's_sign": {"agree": 2, "disagree": 0}, "on_each_pair's_order": {"agree": 1, "disagree": 0}}, "all methods": {"on_each_member's_sign": {"agree": 2, "disagree": 0}, "on_each_pair's_order": {"agree": 1, "disagree": 0}}, "HSE06-D3(BJ) against r²SCAN+rVV10": {"on_each_member's_sign": {"agree": 2, "disagree": 0}, "on_each_pair's_order": {"agree": 1, "disagree": 0}, "mean_difference": 0.06, "mean_absolute_difference_as_percent_of_the_mean_size": 3.6, "mean_absolute_difference_in_changes_between_members_as_percent_of_their_mean_size": 5.7}, "rev-vdW-DF2 against r²SCAN+rVV10": {"on_each_member's_sign": {"agree": 2, "disagree": 0}, "on_each_pair's_order": {"agree": 1, "disagree": 0}, "mean_difference": -0.02, "mean_absolute_difference_as_percent_of_the_mean_size": 1.2, "mean_absolute_difference_in_changes_between_members_as_percent_of_their_mean_size": 5.7}, "ωB97M-V against r²SCAN+rVV10": {"on_each_member's_sign": {"agree": 2, "disagree": 0}, "on_each_pair's_order": {"agree": 1, "disagree": 0}, "mean_difference": 0.045, "mean_absolute_difference_as_percent_of_the_mean_size": 2.7, "mean_absolute_difference_in_changes_between_members_as_percent_of_their_mean_size": 8.6}, "CCSD(T) on a cluster against r²SCAN+rVV10": {"on_each_member's_sign": {"agree": 2, "disagree": 0}, "on_each_pair's_order": {"agree": 1, "disagree": 0}, "mean_difference": 0.175, "mean_absolute_difference_as_percent_of_the_mean_size": 10.6, "mean_absolute_difference_in_changes_between_members_as_percent_of_their_mean_size": 2.9}, "RPBE against r²SCAN+rVV10": {"on_each_member's_sign": {"agree": 2, "disagree": 0}, "on_each_pair's_order": {"agree": 1, "disagree": 0}, "mean_difference": 0.135, "mean_absolute_difference_as_percent_of_the_mean_size": 8.2, "mean_absolute_difference_in_changes_between_members_as_percent_of_their_mean_size": 31.4}}}, {"quantity": "the largest rise on the whole way from the reactants to the products, any desorption included, in eV", "methods_and_checks": ["Plane-wave PAW DFT on slabs in the DFT code, with no zero-point terms. A learned potential proposed the structures, r²SCAN+rVV10 converged them, and any other method is a single point on those. Where 17 saddles from the same search were set against experiments, mostly for small molecules on silicon and metals, r²SCAN+rVV10's energy from the gas was off by 0.38 eV on average (70% of their mean size), and too low in 16. Against seven measured activation energies of eliminations from silanes, halodisilanes and germanes in the gas, r²SCAN+rVV10 with zero-point terms was off by 0.18 eV on average (8%), and missed our mark on the changes between like reactions (0.28 eV off, or about 100% of their mean size). On those molecules ωB97M-V (7%) and CCSD(T) (5%) met our marks. The highest step of one atom's removal didn't predict the measured activation energies of eight whole etches of Si and SiO₂, and missed our mark. Three of those, all by halogens or their atoms, had a stage for which no path to a stable product was found, and the other five were off by 0.8 eV on average (about 80%). RPBE has no dispersion term, so can put a state that dispersion binds, as it does a large adsorbed molecule, far too high. The methods' agreement is therefore also counted without it. A value “on a cluster” is a hybrid's on the slab, corrected to the named method on a cluster that is cut from it, and so isn't independent of that hybrid's."], "members": [{"member": "amorphous SiO₂ with 4.1 OH per nm²; site 2; (*O)SiF₃; bond to *O (a back bond)", "note": "Its own record lists a doubt.", "r²SCAN+rVV10": 1.48, "CCSD(T) on a cluster": 1.66, "HSE06-D3(BJ)": 1.55, "rev-vdW-DF2": 1.45, "RPBE": 1.56, "ωB97M-V": 1.54}, {"member": "α-quartz SiO₂(0001) with 9.7 geminal silanols per nm²; site 1; (*O)SiF₃; bond to *O (a back bond)", "r²SCAN+rVV10": 1.83, "CCSD(T) on a cluster": 2.0, "HSE06-D3(BJ)": 1.88, "rev-vdW-DF2": 1.82, "RPBE": 2.02, "ωB97M-V": 1.86}], "agreement": {"margin": 0.03, "all methods but CCSD(T) on a cluster and RPBE": {"on_each_member's_sign": {"agree": 2, "disagree": 0}, "on_each_pair's_order": {"agree": 1, "disagree": 0}}, "all methods": {"on_each_member's_sign": {"agree": 2, "disagree": 0}, "on_each_pair's_order": {"agree": 1, "disagree": 0}}, "HSE06-D3(BJ) against r²SCAN+rVV10": {"on_each_member's_sign": {"agree": 2, "disagree": 0}, "on_each_pair's_order": {"agree": 1, "disagree": 0}, "mean_difference": 0.06, "mean_absolute_difference_as_percent_of_the_mean_size": 3.6, "mean_absolute_difference_in_changes_between_members_as_percent_of_their_mean_size": 5.7}, "rev-vdW-DF2 against r²SCAN+rVV10": {"on_each_member's_sign": {"agree": 2, "disagree": 0}, "on_each_pair's_order": {"agree": 1, "disagree": 0}, "mean_difference": -0.02, "mean_absolute_difference_as_percent_of_the_mean_size": 1.2, "mean_absolute_difference_in_changes_between_members_as_percent_of_their_mean_size": 5.7}, "ωB97M-V against r²SCAN+rVV10": {"on_each_member's_sign": {"agree": 2, "disagree": 0}, "on_each_pair's_order": {"agree": 1, "disagree": 0}, "mean_difference": 0.045, "mean_absolute_difference_as_percent_of_the_mean_size": 2.7, "mean_absolute_difference_in_changes_between_members_as_percent_of_their_mean_size": 8.6}, "CCSD(T) on a cluster against r²SCAN+rVV10": {"on_each_member's_sign": {"agree": 2, "disagree": 0}, "on_each_pair's_order": {"agree": 1, "disagree": 0}, "mean_difference": 0.175, "mean_absolute_difference_as_percent_of_the_mean_size": 10.6, "mean_absolute_difference_in_changes_between_members_as_percent_of_their_mean_size": 2.9}, "RPBE against r²SCAN+rVV10": {"on_each_member's_sign": {"agree": 2, "disagree": 0}, "on_each_pair's_order": {"agree": 1, "disagree": 0}, "mean_difference": 0.135, "mean_absolute_difference_as_percent_of_the_mean_size": 8.2, "mean_absolute_difference_in_changes_between_members_as_percent_of_their_mean_size": 31.4}}}, {"quantity": "the saddle's energy from the gas, in eV", "methods_and_checks": ["Plane-wave PAW DFT on slabs in the DFT code, with no zero-point terms. A learned potential proposed the structures, r²SCAN+rVV10 converged them, and any other method is a single point on those. Where 17 saddles from the same search were set against experiments, mostly for small molecules on silicon and metals, r²SCAN+rVV10's energy from the gas was off by 0.38 eV on average (70% of their mean size), and too low in 16. Against seven measured activation energies of eliminations from silanes, halodisilanes and germanes in the gas, r²SCAN+rVV10 with zero-point terms was off by 0.18 eV on average (8%), and missed our mark on the changes between like reactions (0.28 eV off, or about 100% of their mean size). On those molecules ωB97M-V (7%) and CCSD(T) (5%) met our marks. The highest step of one atom's removal didn't predict the measured activation energies of eight whole etches of Si and SiO₂, and missed our mark. Three of those, all by halogens or their atoms, had a stage for which no path to a stable product was found, and the other five were off by 0.8 eV on average (about 80%). RPBE has no dispersion term, so can put a state that dispersion binds, as it does a large adsorbed molecule, far too high. The methods' agreement is therefore also counted without it. A value “on a cluster” is a hybrid's on the slab, corrected to the named method on a cluster that is cut from it, and so isn't independent of that hybrid's."], "members": [{"member": "amorphous SiO₂ with 4.1 OH per nm²; site 2; (*O)SiF₃; bond to *O (a back bond)", "note": "Its own record lists a doubt.", "r²SCAN+rVV10": 0.93, "CCSD(T) on a cluster": 1.23, "HSE06-D3(BJ)": 1.01, "rev-vdW-DF2": 0.95, "RPBE": 1.41, "ωB97M-V": 1.09}, {"member": "α-quartz SiO₂(0001) with 9.7 geminal silanols per nm²; site 1; (*O)SiF₃; bond to *O (a back bond)", "r²SCAN+rVV10": 1.29, "CCSD(T) on a cluster": 1.5, "HSE06-D3(BJ)": 1.38, "rev-vdW-DF2": 1.34, "RPBE": 1.81, "ωB97M-V": 1.38}], "agreement": {"margin": 0.03, "all methods but CCSD(T) on a cluster and RPBE": {"on_each_member's_sign": {"agree": 2, "disagree": 0}, "on_each_pair's_order": {"agree": 1, "disagree": 0}}, "all methods": {"on_each_member's_sign": {"agree": 2, "disagree": 0}, "on_each_pair's_order": {"agree": 1, "disagree": 0}}, "HSE06-D3(BJ) against r²SCAN+rVV10": {"on_each_member's_sign": {"agree": 2, "disagree": 0}, "on_each_pair's_order": {"agree": 1, "disagree": 0}, "mean_difference": 0.085, "mean_absolute_difference_as_percent_of_the_mean_size": 7.7, "mean_absolute_difference_in_changes_between_members_as_percent_of_their_mean_size": 2.8}, "rev-vdW-DF2 against r²SCAN+rVV10": {"on_each_member's_sign": {"agree": 2, "disagree": 0}, "on_each_pair's_order": {"agree": 1, "disagree": 0}, "mean_difference": 0.035, "mean_absolute_difference_as_percent_of_the_mean_size": 3.2, "mean_absolute_difference_in_changes_between_members_as_percent_of_their_mean_size": 8.3}, "ωB97M-V against r²SCAN+rVV10": {"on_each_member's_sign": {"agree": 2, "disagree": 0}, "on_each_pair's_order": {"agree": 1, "disagree": 0}, "mean_difference": 0.125, "mean_absolute_difference_as_percent_of_the_mean_size": 11.3, "mean_absolute_difference_in_changes_between_members_as_percent_of_their_mean_size": 19.4}, "CCSD(T) on a cluster against r²SCAN+rVV10": {"on_each_member's_sign": {"agree": 2, "disagree": 0}, "on_each_pair's_order": {"agree": 1, "disagree": 0}, "mean_difference": 0.255, "mean_absolute_difference_as_percent_of_the_mean_size": 23.0, "mean_absolute_difference_in_changes_between_members_as_percent_of_their_mean_size": 25.0}, "RPBE against r²SCAN+rVV10": {"on_each_member's_sign": {"agree": 2, "disagree": 0}, "on_each_pair's_order": {"agree": 1, "disagree": 0}, "mean_difference": 0.5, "mean_absolute_difference_as_percent_of_the_mean_size": 45.0, "mean_absolute_difference_in_changes_between_members_as_percent_of_their_mean_size": 11.1}}}, {"quantity": "the adsorption energy, in eV", "methods_and_checks": ["Plane-wave PAW DFT on slabs in the DFT code, with no zero-point terms. A learned potential proposed the structures, r²SCAN+rVV10 converged them, and any other method is a single point on those. Where 17 saddles from the same search were set against experiments, mostly for small molecules on silicon and metals, r²SCAN+rVV10's energy from the gas was off by 0.38 eV on average (70% of their mean size), and too low in 16. Against seven measured activation energies of eliminations from silanes, halodisilanes and germanes in the gas, r²SCAN+rVV10 with zero-point terms was off by 0.18 eV on average (8%), and missed our mark on the changes between like reactions (0.28 eV off, or about 100% of their mean size). On those molecules ωB97M-V (7%) and CCSD(T) (5%) met our marks. The highest step of one atom's removal didn't predict the measured activation energies of eight whole etches of Si and SiO₂, and missed our mark. Three of those, all by halogens or their atoms, had a stage for which no path to a stable product was found, and the other five were off by 0.8 eV on average (about 80%). RPBE has no dispersion term, so can put a state that dispersion binds, as it does a large adsorbed molecule, far too high. The methods' agreement is therefore also counted without it. A value “on a cluster” is a hybrid's on the slab, corrected to the named method on a cluster that is cut from it, and so isn't independent of that hybrid's."], "members": [{"member": "amorphous SiO₂ with 4.1 OH per nm²; site 2; (*O)SiF₃; bond to *O (a back bond)", "note": "Its own record lists a doubt.", "r²SCAN+rVV10": -0.55, "CCSD(T) on a cluster": -0.44, "HSE06-D3(BJ)": -0.54, "rev-vdW-DF2": -0.5, "RPBE": -0.16, "ωB97M-V": -0.45}, {"member": "α-quartz SiO₂(0001) with 9.7 geminal silanols per nm²; site 1; (*O)SiF₃; bond to *O (a back bond)", "r²SCAN+rVV10": -0.53, "CCSD(T) on a cluster": -0.49, "HSE06-D3(BJ)": -0.5, "rev-vdW-DF2": -0.48, "RPBE": -0.22, "ωB97M-V": -0.48}], "agreement": {"margin": 0.03, "all methods but CCSD(T) on a cluster and RPBE": {"on_each_member's_sign": {"agree": 2, "disagree": 0}, "on_each_pair's_order": {"agree": 0, "disagree": 0, "too_close_to_tell": 1}}, "all methods": {"on_each_member's_sign": {"agree": 2, "disagree": 0}, "on_each_pair's_order": {"agree": 0, "disagree": 1}}, "HSE06-D3(BJ) against r²SCAN+rVV10": {"on_each_member's_sign": {"agree": 2, "disagree": 0}, "on_each_pair's_order": {"agree": 0, "disagree": 0, "too_close_to_tell": 1}, "mean_difference": 0.02, "mean_absolute_difference_as_percent_of_the_mean_size": 3.7, "mean_absolute_difference_in_changes_between_members_as_percent_of_their_mean_size": null}, "rev-vdW-DF2 against r²SCAN+rVV10": {"on_each_member's_sign": {"agree": 2, "disagree": 0}, "on_each_pair's_order": {"agree": 0, "disagree": 0, "too_close_to_tell": 1}, "mean_difference": 0.05, "mean_absolute_difference_as_percent_of_the_mean_size": 9.3, "mean_absolute_difference_in_changes_between_members_as_percent_of_their_mean_size": null}, "ωB97M-V against r²SCAN+rVV10": {"on_each_member's_sign": {"agree": 2, "disagree": 0}, "on_each_pair's_order": {"agree": 0, "disagree": 0, "too_close_to_tell": 1}, "mean_difference": 0.075, "mean_absolute_difference_as_percent_of_the_mean_size": 13.9, "mean_absolute_difference_in_changes_between_members_as_percent_of_their_mean_size": null}, "CCSD(T) on a cluster against r²SCAN+rVV10": {"on_each_member's_sign": {"agree": 2, "disagree": 0}, "on_each_pair's_order": {"agree": 0, "disagree": 0, "too_close_to_tell": 1}, "mean_difference": 0.075, "mean_absolute_difference_as_percent_of_the_mean_size": 13.9, "mean_absolute_difference_in_changes_between_members_as_percent_of_their_mean_size": null}, "RPBE against r²SCAN+rVV10": {"on_each_member's_sign": {"agree": 2, "disagree": 0}, "on_each_pair's_order": {"agree": 0, "disagree": 0, "too_close_to_tell": 1}, "mean_difference": 0.35, "mean_absolute_difference_as_percent_of_the_mean_size": 64.8, "mean_absolute_difference_in_changes_between_members_as_percent_of_their_mean_size": null}}}, {"quantity": "the reaction energy, in eV", "methods_and_checks": ["Plane-wave PAW DFT on slabs in the DFT code, with no zero-point terms. A learned potential proposed the structures, r²SCAN+rVV10 converged them, and any other method is a single point on those. Where 17 saddles from the same search were set against experiments, mostly for small molecules on silicon and metals, r²SCAN+rVV10's energy from the gas was off by 0.38 eV on average (70% of their mean size), and too low in 16. Against seven measured activation energies of eliminations from silanes, halodisilanes and germanes in the gas, r²SCAN+rVV10 with zero-point terms was off by 0.18 eV on average (8%), and missed our mark on the changes between like reactions (0.28 eV off, or about 100% of their mean size). On those molecules ωB97M-V (7%) and CCSD(T) (5%) met our marks. The highest step of one atom's removal didn't predict the measured activation energies of eight whole etches of Si and SiO₂, and missed our mark. Three of those, all by halogens or their atoms, had a stage for which no path to a stable product was found, and the other five were off by 0.8 eV on average (about 80%). RPBE has no dispersion term, so can put a state that dispersion binds, as it does a large adsorbed molecule, far too high. The methods' agreement is therefore also counted without it. A value “on a cluster” is a hybrid's on the slab, corrected to the named method on a cluster that is cut from it, and so isn't independent of that hybrid's."], "members": [{"member": "amorphous SiO₂ with 4.1 OH per nm²; site 2; (*O)SiF₃; bond to *O (a back bond)", "note": "Its own record lists a doubt. It's to the lowest product found. The path's own is +0.45 eV in r²SCAN+rVV10.", "r²SCAN+rVV10": 0.4, "CCSD(T) on a cluster": 0.49, "HSE06-D3(BJ)": 0.37, "rev-vdW-DF2": 0.29, "RPBE": -0.08, "ωB97M-V": 0.42}, {"member": "α-quartz SiO₂(0001) with 9.7 geminal silanols per nm²; site 1; (*O)SiF₃; bond to *O (a back bond)", "r²SCAN+rVV10": 0.34, "CCSD(T) on a cluster": 0.38, "HSE06-D3(BJ)": 0.25, "rev-vdW-DF2": 0.14, "RPBE": -0.62, "ωB97M-V": 0.37}], "agreement": {"margin": 0.03, "all methods but CCSD(T) on a cluster and RPBE": {"on_each_member's_sign": {"agree": 2, "disagree": 0}, "on_each_pair's_order": {"agree": 1, "disagree": 0}}, "all methods": {"on_each_member's_sign": {"agree": 0, "disagree": 2}, "on_each_pair's_order": {"agree": 1, "disagree": 0}}, "HSE06-D3(BJ) against r²SCAN+rVV10": {"on_each_member's_sign": {"agree": 2, "disagree": 0}, "on_each_pair's_order": {"agree": 1, "disagree": 0}, "mean_difference": -0.06, "mean_absolute_difference_as_percent_of_the_mean_size": 16.2, "mean_absolute_difference_in_changes_between_members_as_percent_of_their_mean_size": 100.0}, "rev-vdW-DF2 against r²SCAN+rVV10": {"on_each_member's_sign": {"agree": 2, "disagree": 0}, "on_each_pair's_order": {"agree": 1, "disagree": 0}, "mean_difference": -0.155, "mean_absolute_difference_as_percent_of_the_mean_size": 41.9, "mean_absolute_difference_in_changes_between_members_as_percent_of_their_mean_size": 150.0}, "ωB97M-V against r²SCAN+rVV10": {"on_each_member's_sign": {"agree": 2, "disagree": 0}, "on_each_pair's_order": {"agree": 1, "disagree": 0}, "mean_difference": 0.025, "mean_absolute_difference_as_percent_of_the_mean_size": 6.8, "mean_absolute_difference_in_changes_between_members_as_percent_of_their_mean_size": 16.7}, "CCSD(T) on a cluster against r²SCAN+rVV10": {"on_each_member's_sign": {"agree": 2, "disagree": 0}, "on_each_pair's_order": {"agree": 1, "disagree": 0}, "mean_difference": 0.065, "mean_absolute_difference_as_percent_of_the_mean_size": 17.6, "mean_absolute_difference_in_changes_between_members_as_percent_of_their_mean_size": 83.3}, "RPBE against r²SCAN+rVV10": {"on_each_member's_sign": {"agree": 0, "disagree": 2}, "on_each_pair's_order": {"agree": 1, "disagree": 0}, "mean_difference": -0.72, "mean_absolute_difference_as_percent_of_the_mean_size": 194.6, "mean_absolute_difference_in_changes_between_members_as_percent_of_their_mean_size": 800.0}}}]}